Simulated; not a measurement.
{"formula": "Ni9In2Sb", "space_group": "P4/mmm", "property": "plasma frequency and Fermi velocity", "method": {"name": "r²SCAN", "program": "The DFT code and BoltzTraP2 26.3.1", "known_error": "In our tests on 28 metals, its plasma frequencies missed the measured ones by 13% in the median and were mostly too high, most of all in the magnets Fe and FeSn, at 1.7 and 2.6 times the measured."}, "notes": ["BoltzTraP2 interpolated the bands from 1197 irreducible k-points. The sums over the Fermi surface are at 300 K, without spin–orbit coupling. The plasma frequency is Drude's, unscreened. All electrons are taken to have one mean free path λ, which isn't calculated. Correlations that make electrons heavier are left out.", "These are the figures of the magnetic order that is given, and can change much with that order."], "caution": "The crystal's structure or ground state is in some doubt; see the notes after the results.", "values": {"plasma_frequency_eV": 2.1, "rms_fermi_velocity_1e5_m_per_s": 1.96, "resistivity_times_mean_free_path_1e-16_ohm_m2": 25.9, "lowest_plasma_frequency_eV": 1.46, "highest_plasma_frequency_eV": 2.35, "resistivity_times_mean_free_path_along_best_axis_1e-16_ohm_m2": 19.7, "resistivity_times_mean_free_path_along_worst_axis_1e-16_ohm_m2": 69.0}, "structure": {"cell": {"a": 3.691, "c": 11.095}, "sites": [["Ni", "1a", 0, 0, 0], ["Ni", "2e", 0, 0.5, 0.5], ["Ni", "2g", 0, 0, 0.3317], ["Ni", "4i", 0, 0.5, 0.1643], ["In", "2h", 0.5, 0.5, 0.3336], ["Sb", "1c", 0.5, 0.5, 0]], "relaxed_in": "r²SCAN", "starting_structure": "a calculated one from the Alexandria database"}, "ground_state": {"method": "r²SCAN", "program": "dft", "energy_above_hull_meV_per_atom": 50, "magnetic_order": "antiferromagnetic", "kind_of_order_is_decided_in_this_method": false}, "notes_on_the_results": {"notes": ["The plasma frequency is 2.35 eV in the ab plane and 1.46 along c, with a root mean square of 2.10. On their own k-mesh, these sums have 0.55 states per eV and atom at the Fermi level.", "The resistivity times λ is 19.7 × 10⁻¹⁶ Ω m² in the ab plane and 69.0 along c, with a harmonic mean of 25.9.", "The remaining notes are on the crystal's structure and ground state.", "The magnetic order is undecided, since the lowest states are too close to rank with confidence. DFT often gives a metal weak moments that the real one lacks, so this one's may not be real."]}, "run_times": {"this_property": ["r²SCAN single point with band energies, 20 runs (24 atoms, 392 k-points, spin-polarised): from 48 s (bands at 84 k-points) to 2.2 min (bands at 200 k-points) on 16 vCPUs (AMD EPYC), summing to 38 min.", "BoltzTraP2, band interpolation and Boltzmann transport, 5 runs (24 atoms): from 7 s (46 bands, 45 irreducible k-points) to 26 s (46 bands, 1,197 irreducible k-points) on 4 vCPUs (AMD EPYC), summing to 61 s.", "Together these used 10 vCPU-hours."]}}